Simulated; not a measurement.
{"formula": "LiPb2B5O10", "space_group": "P2_1/m", "property": "band gap under pressure", "method": {"name": "r²SCAN, from cells of slightly less and more volume with the shape and atoms relaxed, at 0 K", "program": "dft", "known_error": "In our tests of r²SCAN on nine mostly stiff crystals without moments, the gap's dE/d ln V was on average 1.0 eV from the measured one and its dE/dP 7 meV per GPa, though a soft crystal's error per GPa can be many times that."}, "notes": ["The slopes leave out spin–orbit coupling, which can change them.", "The remaining notes are on the crystal's structure and ground state.", "The gap in r²SCAN is typically 20 to 30% too narrow, by our tests.", "With spin–orbit coupling a gap in r²SCAN is usually too narrow, so it needn't be nearer the real one than the gap without."], "caution": "Some of these results are doubtful; see the notes after them.", "values": {"gap_slope_with_pressure_meV_per_GPa": null, "gap_slope_with_log_volume_eV": null, "least_direct_gap_slope_with_log_volume_eV": null, "hydrostatic_bulk_modulus_GPa": 55.4}, "structure": {"cell": {"a": 4.415, "b": 14.066, "c": 6.897, "beta": 107.79}, "sites": [["Li", "2e", 0.0681, 0.25, 0.0225], ["Pb", "4f", 0.392, 0.5814, 0.6898], ["B", "2e", 0.3385, 0.25, 0.4897], ["B", "4f", 0.031, 0.5763, 0.1842], ["B", "4f", 0.4672, 0.1615, 0.8173], ["O", "2e", 0.3063, 0.25, 0.2906], ["O", "2e", 0.4005, 0.25, 0.9002], ["O", "4f", 0.1752, 0.5085, 0.3213], ["O", "4f", 0.1869, 0.6415, 0.1025], ["O", "4f", 0.3015, 0.0805, 0.8805], ["O", "4f", 0.3666, 0.1644, 0.593]], "relaxed_in": "r²SCAN", "starting_structure": "a calculated one from the Materials Cloud three-dimensional crystals database, as copied in the data set Massive Atomic Diversity"}, "ground_state": {"method": "r²SCAN", "program": "dft", "energy_above_hull_meV_per_atom": 0, "band_gap_eV": 3.86, "band_gap_with_spin_orbit_eV": 3.56, "magnetic_order": "none"}, "notes_on_the_results": {"notes": ["With 2% less and more volume (steps of 0.02 in ln V), and the shape and atoms relaxed, the pressure changes by +1.21 and −1.00 GPa, which is a bulk modulus of 55.4 GPa. Each 1% of volume changes a by 0.16%, b by 0.51% and c by 0.34%, and the angles too.", "The r²SCAN gap changes by −11 meV when squeezed and by −2 meV when stretched. Those make no single slope. The squeezed side alone gives a dE/d ln V of 0.53 eV and the stretched side −0.12, and neither counts as a result.", "The least direct gap changes by +12 meV when squeezed and by −43 meV when stretched. Those make no single slope. The squeezed side alone gives a dE/d ln V of −0.58 eV and the stretched side −2.17, and neither counts as a result."]}, "run_times": {"this_property": ["r²SCAN relaxation in a fixed cell, 9 runs (36 atoms, 96 k-points): from 19 s (1 step) to 55 s (8 steps) on 16 vCPUs, summing to 5.8 min.", "r²SCAN single point with band energies, 3 runs (36 atoms, 24 k-points): from 13 s to 15 s (both of those: bands at 42 k-points) on 16 vCPUs (AMD EPYC), summing to 41 s.", "Together these used 1.7 vCPU-hours."]}}